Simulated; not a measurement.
{"formula": "MnAu5", "space_group": "P4/mmm", "property": "Mössbauer parameters", "of": {"nucleus": "197Au"}, "method": {"name": "r²SCAN", "program": "dft", "known_error": "Those of linear gold(I) were 11 to 38% too small, and those of square-planar gold(III) up to 1.9 mm/s off, most of all where the measured one is near zero. These runs use the DFT code's usual PAW data, as the ground state did."}, "notes": ["The hyperfine field rests on the calculated magnetic order, leaves out its orbital and dipolar parts, which can be as large, and isn't given as a value. It has hardly been tested at this nucleus, and may be several times off.", "Spin–orbit coupling is left out, which can move the gradients at and beside Au. In our tests it moved some heavy elements' by next to nothing, and Bi's in Bi₂Se₃ by over half.", "The gradients are those of the magnetic state, whose order, uneven filling of the orbitals or slight distortion can give a site a gradient or an asymmetry that the structure's symmetry forbids.", "The remaining notes are on the crystal's structure and ground state.", "r²SCAN can give a metal moments that are too large, or that the real one lacks, and can choose the wrong order."], "caution": "Some of these results are doubtful; see the notes after them.", "structure": {"cell": {"a": 2.993, "c": 11.528}, "sites": [["Mn", "1a", 0, 0, 0], ["Au", "1d", 0.5, 0.5, 0.5], ["Au", "2g", 0, 0, 0.3294], ["Au", "2h", 0.5, 0.5, 0.1536]], "relaxed_in": "r²SCAN", "starting_structure": "a calculated one from the Alexandria database"}, "values": {"sites": {"Au1": {"isomer_shift_mm_per_s": null, "quadrupole_splitting_mm_per_s": -0.05, "contact_hyperfine_field_T": null}, "Au2": {"isomer_shift_mm_per_s": null, "quadrupole_splitting_mm_per_s": 0.12, "Vzz_1e21_V_per_m2": 1.16, "asymmetry": 0, "Vzz_axis": "along c", "contact_hyperfine_field_T": null}, "Au3": {"isomer_shift_mm_per_s": null, "quadrupole_splitting_mm_per_s": -0.28, "Vzz_1e21_V_per_m2": -2.61, "asymmetry": 0, "Vzz_axis": "along c", "contact_hyperfine_field_T": null}}}, "ground_state": {"method": "r²SCAN", "program": "dft", "energy_above_hull_meV_per_atom": 45, "magnetic_order": "ferromagnetic", "kind_of_order_is_decided_in_this_method": false}, "notes_on_the_results": {"notes": ["The parameters are for atoms at rest. Velocities are for the γ ray of 77.3 keV. The splitting has the sign of eQVzz, for the ground level's tabulated quadrupole moment Q of +547 mb (Stone, IAEA, INDC(NDS)-0833, 2021). A site's number counts its element's sites in the structure's order.", "At Au1 the isomer shift comes out as −1.00 mm/s.", "At Au1, a coarser mesh of k-points changes the quadrupole splitting by 0.03 mm/s.", "So its gradient, in 10²¹ V/m², isn't given as a value: Vzz = −0.44 along c and η = 0.", "At Au1 the calculation gives a contact hyperfine field of +11.7 T, counted as positive along the crystal's net spin moment.", "At Au2 the isomer shift comes out as −0.57 mm/s.", "At Au2, a coarser mesh of k-points changes the quadrupole splitting by 0.01 mm/s.", "At Au2 the calculation gives a contact hyperfine field of −45.2 T, counted as positive along the crystal's net spin moment.", "At Au3 the isomer shift comes out as +1.92 mm/s.", "At Au3 the calculation gives a contact hyperfine field of −223.1 T, counted as positive along the crystal's net spin moment.", "By Löwdin's projections in the DFT code, Au1's d orbitals hold 9.78 electrons, and dxy + dx²−y² − (dxz + dyz)/2 − dz² is 0.00, with z along the axis of Vzz; Au2's d orbitals hold 9.79 electrons, and dxy + dx²−y² − (dxz + dyz)/2 − dz² is +0.01, with z along the axis of Vzz; Au3's d orbitals hold 9.73 electrons, and dxy + dx²−y² − (dxz + dyz)/2 − dz² is +0.01, with z along the axis of Vzz. These counts move charge from anions to cations, so they compare only between sites with like neighbours, and to about 0.03 electron. A positive imbalance makes Vzz more positive, but uneven p orbitals, which aren't counted, often outweigh it.", "The isomer shift is against a source in Pt, from the density at the nucleus by a straight line that is fitted to the measured shifts of 12 sites. It misses those by nearly a fifth of their range, so the shift isn't given as a value.", "The remaining notes are on the crystal's structure and ground state.", "Started from a learned potential's guess instead, DFT relaxes the crystal into another form, with space group P4/mmm and 17.38 Å³ per atom, which is 21 meV per atom lower.", "Another structure of this formula, one from Alexandria in space group Pmmn, lies 31 meV per atom below the crystal.", "The magnetic order is undecided, since the lowest states are too close to rank with confidence.", "The magnetic order is in doubt, since the runs that ranked the orders may have filled the orbitals differently."]}, "run_times": {"this_property": ["r²SCAN single point with electric field gradients (6 atoms, 3,610 k-points, spin-polarised): 22 s on 16 vCPUs (Intel Xeon).", "r²SCAN single point with electric field gradients on a coarser k-mesh as a check (6 atoms, 1,800 k-points, spin-polarised): 1.8 min on 4 vCPUs (Intel Xeon).", "r²SCAN single point (6 atoms, 864 k-points, spin-polarised): 91 s on 4 vCPUs (Intel Xeon).", "Together these used 19 vCPU-minutes."]}}